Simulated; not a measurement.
{"formula": "Co2FeSi", "space_group": "Fm-3m", "property": "relaxed structure and ground state", "method": {"name": "rVV10", "program": "VASP 6.6.1", "in_general": "The crystal is relaxed with density functional theory in VASP, a plane-wave PAW code, using rVV10, a nonlocal van der Waals functional, with spin. DFT starts from a learned potential's guess (PET-MAD or PET-OMat) where that lies near the starting structure, and from the starting structure too where the guess goes far. A few collinear magnetic orders are tried wherever a moment survives, and the relaxation keeps the starting symmetry unless such an order lowers it. All this is at 0 K, for perfectly ordered crystals, without zero-point energy, spin–orbit coupling or a Hubbard U. VASP gives the energies, forces and stresses, and our own optimiser moves the atoms and the cell, with the stress corrected for the finite cutoff.", "caveats": ["This functional's exchange is a GGA's, which makes a magnetic insulator's gap far too narrow, or closes it. In our test rev-vdW-DF2 gave NiCl₂ 1.0 eV, where HSE06 gave 4.2."]}, "notes": ["This functional's exchange is a GGA's, which makes a magnetic insulator's gap far too narrow, or closes it. In our test rev-vdW-DF2 gave NiCl₂ 1.0 eV, where HSE06 gave 4.2."], "structure": {"cell": {"a": 5.643}, "sites": [["Co", "8c", 0.25, 0.25, 0.25], ["Fe", "4a", 0, 0, 0], ["Si", "4b", 0.5, 0.5, 0.5]], "relaxed_in": "rVV10", "starting_structure": "a calculated one from the Materials Project", "before_relaxation": {"space_group": "Fm-3m", "cell": {"a": 5.599}, "sites": [["Co", "8c", 0.25, 0.25, 0.25], ["Fe", "4a", 0, 0, 0], ["Si", "4b", 0.5, 0.5, 0.5]]}}, "values": {"volume_Å3_per_atom": 11.23, "density_g_per_cm3": 7.46, "formation_energy_eV_per_atom": -0.291, "band_gap_eV": 0.0, "magnetic_order": "ferromagnetic", "net_spin_moment_μB_per_formula_unit": 5.38, "largest_atomic_spin_moment_μB": 2.72}, "notes_on_the_results": {"notes": ["Relaxed Co₂FeSi: space group Fm-3m, 4 atoms in the primitive cell, 11.23 Å³ per atom, 7.46 g/cm³", "Neighbours: Co has 4 Si at 2.44 Å, 4 Fe at 2.44 Å and 6 Co at 2.82 Å. Fe has 8 Co at 2.44 Å and 6 Si at 2.82 Å. Si has 8 Co at 2.44 Å and 6 Fe at 2.82 Å. The shortest Fe–Fe distance is 3.99 Å and Si–Si 3.99 Å.", "Formation energy: −0.291 eV per atom, from ferromagnetic hcp Co (space group P6_3/mmc), ferromagnetic bcc Fe (space group Im-3m) and Si (space group Fd-3m).", "Magnetism: ferromagnetic, with a net moment of 5.38 μB per formula unit (μ₀M = 1.396 T). The moments within atomic spheres, whose radii are about 0.4 of each atom's shortest bond and so grow with it, are Co 1.35, Fe 2.72 μB.", "This is the lowest state found from nine collinear starts. On the structure relaxed from parallel spins, rougher runs with fewer k-points give the states these energies in meV per Co or Fe atom, by the share of pairs that are opposed: parallel, 0; 1/4 of Co–Fe at 2.45 Å and 1/3 of Co–Co at 2.82 Å (1.0 μB on Co), +78; 1/4 of Co–Fe at 2.45 Å and half of Co–Co at 2.82 Å (0.9 μB on Co), +90. With each relaxed and with the full k-points, the best other state of short period lies 85 meV per Co or Fe atom higher. An order that turns over less often, as with two layers up and two down, or unevenly, as with one spin in four, lies closer to parallel spins, at +70 meV per Co or Fe atom with the full k-points, but isn't counted as the best other state. The list leaves out further states, from +127 up.", "Band gap (rVV10): none, so it is a metal. The density of states at the Fermi level, averaged over about 0.1 eV, is 0.83 per eV per atom. Its spin polarisation is 55%, in favour of the minority spin."]}, "run_times": {"this_calculation": ["VASP, rVV10 single point, 11 runs: from 23 s to 9.6 min (both of those: 4 atoms, 8×8×8 k-mesh, spin-polarised, light settings) on 16 vCPUs, summing to 25 min.", "VASP, rVV10 single point, 2 runs (16 atoms, spin-polarised): 3.8 min (128 k-points, light settings) and 14 min (240 k-points) on 32 vCPUs.", "The learned potential PET-OMat, finite-difference Hessian to precondition DFT's relaxation, 6 runs: from 6 s (4 atoms) to 8 s (8 atoms) on 4 vCPUs (Intel Xeon), summing to 43 s.", "VASP, rVV10 relaxation, 5 runs (spin-polarised): from 2.3 min (4 atoms, 432 k-points, 3 steps) to 8.3 min (8 atoms, 216 k-points, 5 steps) on 16 vCPUs, summing to 28 min.", "VASP, rVV10 relaxation (16 atoms, 108 k-points, spin-polarised, 6 steps): 32 min on 32 vCPUs (Intel Xeon).", "VASP, rVV10 single point with band energies (4 atoms, 13×13×13 k-mesh, bands at 96 k-points, spin-polarised): 75 s on 16 vCPUs (AMD EPYC).", "Together these used 41 vCPU-hours."]}}